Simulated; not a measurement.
{"formula": "Ba2Ti11O24", "space_group": "P1", "property": "surface energy and band edges", "of": {"face": "(0 0 1)", "terminations": ["half a plane of O, with TiO2 at 0.87 Å and O at 1.18 Å beneath it as cut", "half a plane of O, with O at 0.12 Å beneath it as cut"]}, "method": {"name": "r²SCAN on a slab", "program": "dft"}, "notes": ["The cut leaves half of one plane on each side, and a face that ends in a whole plane can have very different values.", "The cut breaks 11.4 Ti–O (1.83 to 2.07 Å) and 7.6 Ba–O (2.99 to 3.19 Å) bonds per nm², for the two new faces together.", "The slab's two sides differ, so its energy and stress are their means, and any pair of numbers is in the order of the terminations.", "The slab is bare and stoichiometric. A learned potential (PET-OMat) chose its cut.", "The remaining notes are on the crystal's structure and ground state.", "In a wide-gap oxide of Ti, V, Nb, Ta, Mo or W, the gap in r²SCAN is typically 0 to 15% below the measured edge of absorption, by our tests."], "caution": "Some of these results are doubtful; see the notes after them.", "values": {"mean_surface_energy_J_per_m2": null, "ionisation_energy_eV": null, "electron_affinity_eV": null}, "structure": {"cell": {"a": 7.144, "b": 7.418, "c": 8.898, "alpha": 77.91, "beta": 77.63, "gamma": 84.85}, "sites": [["Ba", "1a", -0.0036, -0.0166, 0.0109], ["Ba", "1a", 0.0157, 0.0104, 0.4391], ["Ti", "1a", 0.2054, 0.5427, 0.7561], ["Ti", "1a", 0.2117, 0.541, 0.4204], ["Ti", "1a", 0.2197, 0.5194, 0.0925], ["Ti", "1a", 0.5, 0.1664, 0.9462], ["Ti", "1a", 0.4989, 0.1859, 0.6048], ["Ti", "1a", 0.5209, 0.1694, 0.2651], ["Ti", "1a", 0.5349, 0.8195, 0.4817], ["Ti", "1a", 0.5348, 0.8181, 0.8375], ["Ti", "1a", 0.8258, 0.4906, 0.3245], ["Ti", "1a", 0.8278, 0.4848, 0.004], ["Ti", "1a", 0.8415, 0.4577, 0.6691], ["O", "1a", 0.0464, 0.641, 0.931], ["O", "1a", 0.0474, 0.6461, 0.603], ["O", "1a", 0.0544, 0.6497, 0.2641], ["O", "1a", 0.3218, 0.3952, 0.5963], ["O", "1a", 0.3264, 0.395, 0.9247], ["O", "1a", 0.3398, 0.4068, 0.2626], ["O", "1a", 0.3632, 0.0905, 0.1489], ["O", "1a", 0.3655, 0.0658, 0.8159], ["O", "1a", 0.3735, 0.0702, 0.4731], ["O", "1a", 0.3507, 0.7287, 0.0121], ["O", "1a", 0.3564, 0.7392, 0.3896], ["O", "1a", 0.3777, 0.7274, 0.6969], ["O", "1a", 0.6486, 0.2859, 0.7236], ["O", "1a", 0.6595, 0.2865, 0.4011], ["O", "1a", 0.6694, 0.2695, 0.0569], ["O", "1a", 0.6514, 0.9482, 0.6178], ["O", "1a", 0.6678, 0.9567, 0.9271], ["O", "1a", 0.6882, 0.9641, 0.2993], ["O", "1a", 0.7062, 0.6075, 0.8319], ["O", "1a", 0.7131, 0.618, 0.4952], ["O", "1a", 0.7141, 0.6061, 0.1613], ["O", "1a", 0.9808, 0.3551, 0.8253], ["O", "1a", 0.9846, 0.3567, 0.1634], ["O", "1a", 0.9841, 0.3625, 0.4936]], "relaxed_in": "r²SCAN", "starting_structure": "a calculated one from the Materials Project", "slab": {"atoms": 111, "thickness_A": 25.6, "surface_cell": {"a": 7.14, "b": 7.42, "gamma": 84.8}}}, "ground_state": {"method": "r²SCAN", "program": "dft", "energy_above_hull_meV_per_atom": 29, "magnetic_order": "none"}, "notes_on_the_results": {"notes": ["As cut, the slab has an electric field inside, from a polar cut or from charge that passes between its sides, and it wasn't relaxed. Another termination of this face needn't have one. Such a field tilts a slab's levels, and makes its energy depend on its thickness. So its figures are unreliable, and none is given as a value."], "on_the_method": {"known_error": "None applies, since it gives no value."}}, "run_times": {"this_property": ["The learned potential PET-OMat, first guess at the structure, which DFT may not use (37 atoms): 13 s on 4 vCPUs (AMD EPYC).", "The learned potential PET-OMat, screening and relaxations of candidate slabs, 8 runs: from 12 s (at most 128 atoms) to 9.4 min (at most 128 atoms, 12 faces) on 16 vCPUs (AMD EPYC), summing to 33 min.", "r²SCAN single point, 19 runs: from 17 s (37 atoms, 30 k-points) to 7.8 min (111 atoms, 56 k-points, cell with vacuum) on 16 vCPUs (AMD EPYC), summing to 54 min.", "r²SCAN single point, 2 runs (222 atoms, 28 k-points, cell with vacuum): 11 to 13 min each on 32 vCPUs (AMD EPYC).", "r²SCAN single point with band energies (37 atoms, 18 k-points, bands at 1 k-point): 12 s on 16 vCPUs (AMD EPYC).", "HSE06 single point with band energies (37 atoms, 18 k-points, bands at 5 k-points): 79 s on 16 vCPUs (AMD EPYC).", "Together these used 37 vCPU-hours.", "These runs were for 8 cuts of its faces together."]}}